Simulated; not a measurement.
{"formula": "Al2Si2O5(OH)4", "space_group": "P1", "property": "Seebeck coefficient against doping and temperature", "of": {"carriers": "electrons"}, "method": {"name": "Boltzmann equation at a constant relaxation time, on r²SCAN's bands with spin–orbit coupling and without rVV10", "program": "The DFT code and BoltzTraP2 26.3.1", "known_error": "In our only tests with gaps over 1 eV in r²SCAN, on three oxides and TiCoSb, whose gaps reach 2.2 eV, it fell short of all 14 measured coefficients, typically by a third."}, "notes": ["BoltzTraP2 interpolated the bands from 249 k-points that symmetry leaves distinct, and misses further points near the edges by about 1 meV.", "Each mass is that of one parabolic band with as many electrons and the same conductivity or Seebeck coefficient.", "The values without an axis are for grains of all orientations side by side. In so low a symmetry the axes are the conductivity's principal ones, which are found anew at each doping and temperature.", "While one sign of carrier conducts, the coefficient depends on how the relaxation time changes with energy, and not on its length. The second set of values has scattering in proportion to the density of states, which in doped crystals missed measurements by more, nearly always falling short, and sometimes had the wrong sign.", "The highest power factor is sought among the dopings of 10¹⁷ to 10²¹ per cm³ that give the coefficient the carriers' own sign, and leave the Fermi level within 0.5 eV of the gap.", "Doping only moves the Fermi level in the static crystal's bands, which is crude at 10²¹ per cm³. Phonon drag and polarons are left out, and whether the crystal can be so doped or so heated isn't calculated.", "The remaining notes are on the crystal's structure and ground state.", "The gap in r²SCAN+rVV10 is typically 20 to 30% too narrow, by our tests."], "caution": "Some of these results are doubtful; see the notes after them.", "values": {"net_doping_per_cm3": [1e+18, 1e+19, 1e+20, 1e+21], "seebeck_coefficient_microvolt_per_K": {"300 K": [-401, -210, -67, null], "600 K": [-491, -296, -122, null], "900 K": [-544, -348, -164, null]}, "seebeck_coefficient_with_scattering_by_density_of_states_microvolt_per_K": {"300 K": [-352, -168, -43, null], "600 K": [-443, -249, -86, null], "900 K": [-495, -299, -121, null]}, "seebeck_coefficient_by_axis_microvolt_per_K": {"best conducting": {"300 K": [-401, -210, -67, null], "600 K": [-491, -296, -122, null], "900 K": [-544, -348, -164, null]}, "second": {"300 K": [-401, -210, -67, null], "600 K": [-491, -296, -122, null], "900 K": [-545, -348, -165, null]}, "third": {"300 K": [-401, -210, -67, null], "600 K": [-491, -295, -122, null], "900 K": [-544, -347, -163, null]}}, "conductivity_over_relaxation_time_1e18_per_ohm_m_s": {"300 K": [0.057, 0.57, 5.5, null], "600 K": [0.056, 0.55, 5.4, null], "900 K": [0.054, 0.54, 5.3, null]}, "conductivity_over_relaxation_time_by_axis_1e18_per_ohm_m_s": {"best conducting": {"300 K": [0.058, 0.58, 5.6, null], "600 K": [0.057, 0.57, 5.5, null], "900 K": [0.056, 0.55, 5.4, null]}, "second": {"300 K": [0.056, 0.56, 5.4, null], "600 K": [0.055, 0.55, 5.3, null], "900 K": [0.054, 0.54, 5.2, null]}, "third": {"300 K": [0.056, 0.56, 5.4, null], "600 K": [0.055, 0.55, 5.3, null], "900 K": [0.053, 0.53, 5.2, null]}}, "fermi_level_above_the_conduction_band_bottom_eV": {"300 K": [-0.06, 0.01, 0.15, null], "600 K": [-0.17, -0.04, 0.14, null], "900 K": [-0.3, -0.11, 0.12, null]}, "conductivity_mass_in_electron_masses": {"300 K": [0.49, 0.5, 0.52, null], "600 K": [0.51, 0.51, 0.52, null], "900 K": [0.52, 0.52, 0.53, null]}, "seebeck_mass_in_electron_masses": {"300 K": [0.49, 0.49, 0.49, null], "600 K": [0.49, 0.49, 0.5, null], "900 K": [0.49, 0.5, 0.5, null]}, "highest_power_factor_over_relaxation_time_1e10_W_per_m_K2_s": {"300 K": 2.9, "600 K": 8.0, "900 K": 15}, "doping_at_that_power_factor_per_cm3": {"300 K": 3e+19, "600 K": 9e+19, "900 K": 2e+20}, "seebeck_coefficient_at_that_power_factor_microvolt_per_K": {"300 K": -130, "600 K": -132, "900 K": -135}, "gap_of_these_bands_eV": 5.85}, "structure": {"cell": {"a": 5.142, "b": 5.141, "c": 7.338, "alpha": 74.44, "beta": 84.5, "gamma": 60.2}, "sites": [["Al", "1a", 0, 0, 0], ["Al", "1a", 0.3291, 0.3293, 0.0018], ["H", "1a", 0.3462, 0.5685, 0.2603], ["H", "1a", 0.4642, 0.9179, 0.8512], ["H", "1a", 0.6849, 0.8898, 0.2617], ["H", "1a", 0.9601, 0.2766, 0.2491], ["Si", "1a", 0.0055, 0.8013, 0.6126], ["Si", "1a", 0.6626, 0.4582, 0.6145], ["O", "1a", 0.0407, 0.7251, 0.8386], ["O", "1a", 0.056, 0.2261, 0.1351], ["O", "1a", 0.2767, 0.1065, 0.848], ["O", "1a", 0.2909, 0.6099, 0.1299], ["O", "1a", 0.3264, 0.6326, 0.5183], ["O", "1a", 0.6609, 0.3451, 0.8401], ["O", "1a", 0.6753, 0.992, 0.13], ["O", "1a", 0.785, 0.703, 0.5422], ["O", "1a", 0.8609, 0.1721, 0.518]], "relaxed_in": "r²SCAN+rVV10", "starting_structure": "a measured one from the Crystallography Open Database"}, "ground_state": {"method": "r²SCAN+rVV10", "program": "dft", "energy_above_hull_meV_per_atom": 10, "magnetic_order": "none"}, "notes_on_the_results": {"notes": ["The bands have a gap of 5.85 eV, against a gap of 5.86 eV without spin–orbit coupling.", "Within 0.3 eV of their bottom, the conduction bands have minima at Γ (one valley).", "A null Seebeck coefficient at one doping is where the Fermi level would lie over 0.5 eV beyond the gap, which wasn't calculated."]}, "run_times": {"this_property": ["r²SCAN single point (17 atoms, 75 k-points): 16 s on 4 vCPUs (AMD EPYC).", "r²SCAN single point (17 atoms, 280 k-points): 11 s on 16 vCPUs (AMD EPYC).", "r²SCAN single point with band energies, 2 runs (17 atoms, 75 k-points): 8 s (bands at 52 k-points) and 14 s (bands at 194 k-points) on 16 vCPUs (AMD EPYC).", "r²SCAN+SOC single point with band energies, 3 runs (17 atoms, 75 k-points): from 15 s (bands at 32 k-points) to 81 s (bands at 116 k-points) on 16 vCPUs, summing to 1.9 min.", "BoltzTraP2, band interpolation and Boltzmann transport (17 atoms, 16 bands, 249 irreducible k-points): 14 s on 4 vCPUs (AMD EPYC).", "BoltzTraP2, band interpolation and search for valleys (17 atoms, 16 bands, 249 irreducible k-points): 7 s on 4 vCPUs (AMD EPYC).", "Together these used 42 vCPU-minutes."]}}